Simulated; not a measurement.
{"formula": "CrGeMoO6", "space_group": "P4_2nm", "property": "magnetic ordering temperature, exchange couplings and magnons", "method": {"name": "r²SCAN+U (U = 1 eV on Cr and 2.7 eV on Mo) fit to collinear orders' energies, with a classical Monte Carlo", "program": "The DFT code and UppASD 6.0.2", "known_error": "On oxides and fluorides with a U it was mostly too low, and came within a quarter of the measured ordering temperature for 7 of 9 in our first test but only 1 of 11 in a second, where it gave 0.1 to 2 times the measured one, and it was far too high for a ferromagnetic iodide."}, "notes": ["The couplings are from the energies of collinear orders, with the relaxed crystal held. 21 runs were made, in cells of up to 36 atoms. The k-meshes have 24 to 75 points.", "The magnons are from linear spin-wave theory without anisotropy.", "The Curie–Weiss temperature is much rougher than an ordering temperature, and can have the wrong sign where couplings compete.", "A coupling's neighbours are the number of such pairs that an atom of its first site has, on average.", "With a U the couplings and magnons may still be too strong. Classical spins order too low, which can hide that in the temperature.", "The remaining notes are on the crystal's structure and ground state.", "The gap in r²SCAN+U may be too narrow, but a U on Mo or W can also open a gap in a crystal that is really a metal.", "r²SCAN+U can choose the wrong magnetic order, or give one to a crystal that really has none."], "structure": {"cell": {"a": 4.508, "c": 8.976}, "sites": [["Cr", "2a", 0, 0, 0], ["Ge", "2a", 0, 0, 0.335], ["Mo", "2a", 0, 0, 0.668], ["O", "4c", 0.1919, 0.1919, 0.4967], ["O", "4c", 0.1952, 0.1952, 0.1745], ["O", "4c", 0.2041, 0.2041, 0.8355]], "relaxed_in": "r²SCAN+U (U = 1 eV on Cr and 2.7 eV on Mo)", "starting_structure": "a calculated one from the Alexandria database"}, "values": {"neel_temperature_K": 100, "mean_field_temperature_K": 150, "curie_weiss_temperature_K": 24, "model_keeps_the_order": true, "magnon_bandwidth_meV": 94, "fastest_magnon_speed_km_per_s": 8.1, "slowest_magnon_speed_km_per_s": 5.6, "mean_spins_with_what_they_induce_μB": {"Cr": 3.0, "Mo": 1.0}, "chief_couplings": [{"pair": "Cr–Mo", "distance_Å": 2.98, "neighbours": 1, "spins": "opposed", "J_meV": -12.5}, {"pair": "Cr–Mo", "distance_Å": 3.53, "neighbours": 2, "spins": "parallel", "J_meV": 8.8}, {"pair": "Cr–Mo", "distance_Å": 3.53, "neighbours": 2, "spins": "parallel", "J_meV": 3.3}, {"pair": "Cr–Mo", "distance_Å": 5.4, "neighbours": 4, "spins": "opposed", "J_meV": 0.29}, {"pair": "Cr–Mo", "distance_Å": 6.0, "neighbours": 1, "spins": "opposed", "J_meV": -0.6}, {"pair": "Cr–Mo", "distance_Å": 7.04, "neighbours": 2, "spins": "opposed", "J_meV": 0.05}, {"pair": "Cr–Cr", "distance_Å": 5.5, "neighbours": 4, "spins": "opposed", "J_meV": -0.34}, {"pair": "Cr–Cr", "distance_Å": 5.5, "neighbours": 4, "spins": "opposed", "J_meV": 0.28}, {"pair": "Cr–Cr", "distance_Å": 6.37, "neighbours": 2, "spins": "parallel", "J_meV": -0.21}, {"pair": "Mo–Mo", "distance_Å": 5.5, "neighbours": 4, "spins": "opposed", "J_meV": -1.5}, {"pair": "Mo–Mo", "distance_Å": 5.5, "neighbours": 4, "spins": "opposed", "J_meV": -0.08}, {"pair": "Mo–Mo", "distance_Å": 6.37, "neighbours": 2, "spins": "parallel", "J_meV": -0.44}]}, "ground_state": {"method": "r²SCAN+U", "program": "dft", "energy_above_hull_meV_per_atom": 3, "magnetic_order": "antiferromagnetic"}, "notes_on_the_results": {"notes": ["They are fitted to E = −Σ J e·e over pairs of unit vectors, so a positive J favours parallel spins. There are 14 couplings, out to 7.0 Å, which take in those of longer bonds. Of the couplings, 2 are too small to tell from none, and taken as none. The fit has no separate term for 3 bonds within that reach, the shortest at 6.37 Å, so their couplings are either missing or taken in by others. The fit misses the energies by 0.06 meV per spin, where those energies span 36 meV per spin.", "All of one atom's couplings add up to: Cr +36.0, Mo +41.4 meV. In such a sum each counts as positive where it favours this order. In the model, parallel spins lie 15 meV per spin above this order, with the structure held.", "In the model this order is stable against every small turn, so no spiral, canting or other order lies lower.", "With the same couplings, quantum spins that all had one S would have mean-field and Curie–Weiss temperatures (S + 1)/S times as large as these classical ones. But the model's moments differ in size, and if the real spins do too, no such factor holds."]}, "run_times": {"this_property": ["r²SCAN+U single point, 14 runs (spin-polarised): from 22 s (18 atoms, 75 k-points) to 57 s (36 atoms, 32 k-points) on 4 vCPUs (AMD EPYC), summing to 8.9 min.", "r²SCAN+U single point, 7 runs (36 atoms, spin-polarised): from 15 s to 34 s (both of those: 24 k-points) on 16 vCPUs (AMD EPYC), summing to 2.4 min.", "UppASD, classical Heisenberg Monte Carlo temperature scan with the model's ground state and spin waves (4 spins and 44 couplings per cell, supercells of some thousands of spins): 18 s on 16 vCPUs (Intel Xeon).", "Together these used 79 vCPU-minutes."]}}